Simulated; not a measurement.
{"formula": "Sr10(PO4)6S", "space_group": "P-3", "property": "dielectric response", "method": {"name": "r²SCAN perturbation theory, at 0 K", "program": "dft", "known_error": "In our tests against measurements, in r²SCAN, electronic permittivities of main-group and closed-shell compounds were typically 4% too high (65 crystals), and static ones under 20 were 4% off (85, mostly measured at room temperature)."}, "notes": ["The indices and the reflectance, at normal incidence, hold well below the gap and above the vibrations, and the polarisability is by Clausius and Mossotti's relation. A single permittivity is a mean over directions, and the single index and the reflectance follow from the mean electronic permittivity. The principal indices are listed lowest first, and the birefringence is their spread.", "Tensors have x along a and y in the plane of a and b, and a Born tensor is that of the atom at its site's listed position, with a row for each direction of the field. An element's sites are numbered in the structure's order.", "The listed frequencies are harmonic, at Γ and transverse, with each degenerate set given once. Stability away from Γ wasn't calculated.", "The remaining notes are on the crystal's structure and ground state.", "The gap in r²SCAN is typically 20 to 30% too narrow, by our tests."], "values": {"static_permittivity": 11.4, "electronic_permittivity": 2.86, "ionic_permittivity": 8.56, "refractive_index": 1.69, "principal_refractive_indices": [1.687, 1.692, 1.692], "birefringence": 0.006, "reflectance_below_the_gap": 0.066, "electronic_polarisability_Å3_per_formula_unit": 55.1, "static_permittivity_tensor": [[13.2, 0, 0], [0, 13.2, 0], [0, 0, 7.93]], "electronic_permittivity_tensor": [[2.86, 0, 0], [0, 2.86, 0], [0, 0, 2.84]], "born_charges_e": [{"site": "Sr1", "mean": 2.47, "tensor": [[2.54, -0.05, 0], [0.05, 2.54, 0], [0, 0, 2.33]]}, {"site": "Sr2", "mean": 2.54, "tensor": [[2.44, -0.08, 0], [0.08, 2.44, 0], [0, 0, 2.73]]}, {"site": "Sr3", "mean": 2.46, "tensor": [[2.52, 0.08, 0.23], [0.02, 2.32, -0.22], [0.21, -0.16, 2.55]]}, {"site": "P", "mean": 3.29, "tensor": [[3.43, 0.14, -0.07], [0.03, 3.37, 0.07], [-0.12, -0.07, 3.08]]}, {"site": "O1", "mean": -1.75, "tensor": [[-1.66, 0.23, -0.27], [0.27, -1.5, 0.32], [-0.23, 0.29, -2.09]]}, {"site": "O2", "mean": -1.76, "tensor": [[-1.54, 0.04, 0.38], [0.08, -1.6, -0.22], [0.4, -0.15, -2.14]]}, {"site": "O3", "mean": -1.79, "tensor": [[-1.55, 0.04, -0.05], [0.07, -2.45, -0.22], [-0.1, -0.19, -1.37]]}, {"site": "O4", "mean": -1.81, "tensor": [[-2.53, -0.39, -0.02], [-0.4, -1.51, -0.04], [0.01, -0.01, -1.39]]}, {"site": "S", "mean": -1.9, "tensor": [[-1.85, 0.04, 0], [-0.04, -1.85, 0], [0, 0, -2.0]]}], "infrared_active_frequencies_cm-1": [52, 103, 104, 111, 116, 117, 130, 139, 142, 144, 170, 180, 185, 190, 209, 210, 222, 223, 230, 237, 250, 255, 419, 441, 446, 458, 548, 548, 565, 567, 581, 591, 938, 940, 1007, 1010, 1023, 1035, 1058, 1106], "permittivity_that_each_adds": [3.04, 0.17, 0.1, 0.1, 0.52, 0.04, 0.03, 0.34, 0.57, 0.13, 0.87, 0.08, 0.16, 0.56, 0.24, 0.13, 0.1, 0.16, 0.09, 0.44, 0.0, 0.03, 0.0, 0.0, 0.0, 0.0, 0.0, 0.09, 0.09, 0.0, 0.06, 0.0, 0.0, 0.0, 0.19, 0.09, 0.03, 0.07, 0.02, 0.0], "other_optical_frequencies_cm-1": [39, 88, 92, 98, 99, 112, 113, 125, 144, 156, 167, 168, 170, 177, 183, 194, 212, 214, 227, 244, 249, 255, 415, 419, 433, 434, 563, 573, 574, 578, 590, 591, 941, 941, 1010, 1020, 1026, 1041, 1046, 1055], "highest_polar_longitudinal_frequency_cm-1": 1112}, "structure": {"cell": {"a": 9.825, "c": 7.216}, "sites": [["Sr", "2d", "1/3", "2/3", 0.0192], ["Sr", "2d", "1/3", "2/3", 0.5212], ["Sr", "6g", 0.0133, 0.2584, 0.7583], ["P", "6g", 0.0299, 0.3993, 0.2527], ["O", "6g", 0.0661, 0.312, 0.4056], ["O", "6g", 0.0999, 0.3813, 0.0694], ["O", "6g", 0.1135, 0.5778, 0.2936], ["O", "6g", 0.1495, 0.6697, 0.7613], ["S", "1a", 0, 0, 0]], "relaxed_in": "r²SCAN", "starting_structure": "a measured one from the Crystallography Open Database"}, "ground_state": {"method": "r²SCAN", "program": "dft", "energy_above_hull_meV_per_atom": 0, "magnetic_order": "none"}, "notes_on_the_results": {"notes": ["Of the 8.56 that the ions add to the mean permittivity, 3.04 comes from the vibration at 52 cm⁻¹ (kinetic energy 49% Sr and 44% O) and 0.87 from that at 170 cm⁻¹ (45% O, 40% Sr and 12% P). The polar vibrations' mean frequency, weighted by what each adds and taken over inverse squares, is 80 cm⁻¹.", "The lowest optical vibration's kinetic energy is 56% Sr and 40% O, and the highest one's 56% O and 44% P.", "The structure's symmetry forbids piezoelectricity."]}, "run_times": {"this_property": ["r²SCAN DFPT Γ-point phonons, permittivity and Born charges with their ground state (41 atoms, 18 k-points, further k-points of its own for the field's response): 2.3 min on 16 vCPUs (Intel Xeon)."]}}